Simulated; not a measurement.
{"formula": "VRuBi", "space_group": "P4/nmm", "property": "orbital make-up of the electronic states", "method": {"name": "r²SCAN+rVV10, with Löwdin's projections of the states", "program": "our DFT code", "known_error": "In our tests on 61 crystals, our DFT code and VASP agreed within 0.05 eV on a centre and 1 point on a share nine times in ten, but another choice of orbitals often changes a share by 10 to 60% of itself, and typically moves a centre by 0.1 eV, or by 0.3 for an early metal's d and 0.7 for a metal's p."}, "notes": ["Our DFT code projects the states on free atoms' orbitals, made orthogonal by Löwdin's method, and our own script averages over energy, so counts and shares are approximate.", "A shell's centre is the mean energy of the middle 80% of its filled states, over all its element's atoms, and its marks are the means around their 10% and 90% points. Its count includes its share of the bonds, so a formally empty shell has one too.", "Energies are from the Fermi level, and states are counted down to −12 eV, or −17 for V 3d, Bi 6s and Bi 6p. A shell may have gaps between its marks, so its centre is a mean and needn't be a level. Weight in a distant band can pull a mark far out, and the centre too.", "Densities of states are of both spins, and are converged to about 5%, except beside narrow peaks and in dips. Those at the Fermi level are averaged over about 0.1 eV, so beside a steep edge they take in its tail.", "The rest of the states lies in shells that aren't named, such as most elements' outer s, or in no orbital, as between the atoms. Most metals' empty p shells aren't projected on, so their neighbours' counts and shares take in part of that weight.", "These states are calculated without spin–orbit coupling, which would split Bi 6p."], "structure": {"origin_choice": 2, "cell": {"a": 3.08, "c": 11.66}, "sites": [["V", "2c", 0.25, 0.25, 0.0641], ["Ru", "2c", 0.25, 0.25, 0.8191], ["Bi", "2c", 0.25, 0.25, 0.3488]], "relaxed_in": "r²SCAN+rVV10", "starting_structure": "a calculated one from the Alexandria database"}, "values": {"filled_shells": {"V 3d": {"electrons_per_atom": 3.8, "centre_eV": -2.31, "lower_mark_eV": -4.2, "upper_mark_eV": -0.6}, "Ru 4d": {"electrons_per_atom": 7.4, "centre_eV": -3.05, "lower_mark_eV": -4.7, "upper_mark_eV": -1.3}, "Bi 6s": {"electrons_per_atom": 1.8, "centre_eV": -11.31, "lower_mark_eV": -13.8, "upper_mark_eV": -4.2}, "Bi 6p": {"electrons_per_atom": 3.1, "centre_eV": -3.94, "lower_mark_eV": -8.4, "upper_mark_eV": -1.3}}, "states_at_the_fermi_level_per_eV_per_atom": 0.58, "mean_states_per_eV_per_atom_in_ranges_from_the_fermi_level": {"−1.5 to 0 eV": 0.55, "−0.3 to 0 eV": 0.46, "0 to 0.3 eV": 0.78, "0 to 1.5 eV": 1.15}, "shares_at_the_fermi_level_percent": {"V 3d": 39, "Ru 4d": 37, "Bi 6p": 17, "Bi 6s": 3, "the rest": 5}, "states_at_the_fermi_level_per_eV_per_atom_of_its_element": {"V 3d": 0.68, "Ru 4d": 0.64, "Bi 6s": 0.054, "Bi 6p": 0.29}}, "ground_state": {"method": "r²SCAN+rVV10", "program": "our DFT code", "energy_above_hull_meV_per_atom": 115, "magnetic_order": "none"}, "notes_on_the_results": {"notes": ["Within 1.5 eV of the Fermi level the density of states, per eV and atom and averaged over about 0.1 eV, is highest (1.77) at +1.25 eV. Within 1.5 eV of the Fermi level it is lowest (0.36) at −0.30 eV."]}, "run_times": {"this_property": ["Our DFT code, r²SCAN+rVV10 single point with density of states (6 atoms, 432 k-points, 2,646-point k-mesh for the density of states): 10 s on 16 vCPUs (AMD EPYC)."]}}